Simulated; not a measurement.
{"formula": "CsHgMoCl6", "space_group": "P312", "property": "relaxed structure and formation energy", "method": {"name": "r²SCAN+U+rVV10 (U = 2.7 eV on Mo)", "program": "dft", "known_error": "On oxides and halides with a U in our tests, it missed measured formation enthalpies by 0.03 eV per atom and volumes by 2% on average. Its competing phases and elements may have used any of our builds. Put on one zero, their energies agreed within 0.13 meV per atom in nine of ten, but about one magnetic run in fifty ended in another state."}, "notes": ["The values with spin–orbit coupling rest on a further run, with no atom moved and the spins started along c. All the others leave it out.", "The hull is built from a list of measured and predicted phases of these elements, in the same method. Most of those were relaxed by a learned potential and then loosely by DFT, which in a few left the potential's cell as it was.", "The energies of the metals with a U, and of O₂, F₂ and Cl₂, each have a shift that is fitted to measured formation enthalpies.", "The formation energy is relative to bcc Cs, solid Hg, Mo's fitted energy and Cl₂'s fitted energy.", "Our list of phases has no other structure of this formula, so none was compared.", "Its gap is called direct or indirect in the zone of the magnetic cell, which is twice as large as the crystal's primitive cell and folds its bands.", "r²SCAN+U+rVV10 can choose the wrong magnetic order, or give one to a crystal that really has none."], "caution": "Some of these results are doubtful; see the notes after them.", "values": {"formation_energy_eV_per_atom": -1.349, "energy_above_hull_meV_per_atom": 46, "band_gap_eV": 2.96, "gap_is_direct": false, "least_direct_gap_eV": 2.99, "density_g_per_cm3": 3.59, "volume_Å3_per_atom": 33.0, "magnetic_order": "antiferromagnetic", "kind_of_order_is_decided_in_this_method": true, "net_moment_μB_per_formula_unit": 0.0, "formation_energy_with_spin_orbit_eV_per_atom": -1.344, "band_gap_with_spin_orbit_eV": 2.95, "dimensions_of_bonding": 3, "is_polar": false, "nearest_neighbours_Å": {"Mo–Cl": 2.47, "Hg–Cl": 2.68, "Cs–Cl": 3.42}, "neighbours": {"Cs": "6 Cl at 3.42 Å [CsCl₆ octahedron, angles 76 to 107°]", "Hg": "6 Cl at 2.68 Å [HgCl₆ octahedron, angles 79 to 94°]", "Mo": "6 Cl at 2.47 Å [MoCl₆ octahedron, angles 87 to 94°]", "Cl": "1 Mo at 2.47 Å, 1 Hg at 2.68 Å (Mo–Cl–Hg 97°) and 1 Cs at 3.42 Å"}, "shortest_distances_of_other_pairs_Å": {"Hg–Mo": 3.85}, "lowest_mixture_of_other_formulas": [{"formula": "Cs3Mo2Cl9", "space_group": "P6_3/mmc", "share_of_atoms": 0.518, "formation_energy_eV_per_atom": -1.822, "structure_is_from": "the Materials Project"}, {"formula": "HgCl2", "space_group": "Pnma", "share_of_atoms": 0.333, "formation_energy_eV_per_atom": -0.77, "structure_is_from": "the Materials Project"}, {"formula": "MoCl3", "space_group": "C2/m", "share_of_atoms": 0.148, "formation_energy_eV_per_atom": -1.308, "structure_is_from": "the Materials Project"}], "energy_above_that_mixture_meV_per_atom": 46}, "structure": {"cell": {"a": 6.667, "c": 7.716}, "sites": [["Cs", "1a", 0, 0, 0], ["Hg", "1d", "1/3", "2/3", 0.5], ["Mo", "1f", "2/3", "1/3", 0.5], ["Cl", "6l", 0.3747, 0.0237, 0.6871]], "relaxed_in": "r²SCAN+U+rVV10 (U = 2.7 eV on Mo)", "before_relaxation": {"source": "a calculated one from the Alexandria database", "space_group": "P312", "cell": {"a": 6.89, "c": 7.644}, "sites": [["Cs", "1a", 0, 0, 0], ["Hg", "1d", "1/3", "2/3", 0.5], ["Mo", "1f", "2/3", "1/3", 0.5], ["Cl", "6l", 0.3872, 0.0326, 0.6858]]}}, "notes_on_the_results": {"notes": ["DFT reaches this structure both by itself and after a learned potential has taken the relaxation's first steps. No distortion of lower symmetry was looked for, except any that an order of spins or orbitals brings, so the crystal may be unstable against one.", "Through its 6 Cl, Hg shares edges with 3 Mo. Through its 6 Cl, Mo shares edges with 3 Hg. That count leaves out Cs.", "Occupations of the d shells' natural orbitals, out of 1 for each spin, with U = 2.7 eV on Mo: Mo, majority 0.98 × 3, 0.35 × 2 and minority 0.28 × 2, 0.09 × 3.", "The gap in r²SCAN+U+rVV10 may be too narrow, but a U on Mo or W can also open a gap in a crystal that is really a metal."]}, "run_times": {"relaxation_and_ground_state": ["The learned potential PET-MAD, first guess at the structure, which DFT may not use (9 atoms): 12 s on 4 vCPUs (AMD EPYC).", "r²SCAN+U+rVV10 single point, 5 runs (9 atoms, spin-polarised): from 16 s (48 k-points, light settings) to 39 s (150 k-points) on 4 vCPUs (Intel Xeon), summing to 2.2 min.", "r²SCAN+U+rVV10 single point, 5 runs (spin-polarised): from 10 s (18 atoms, 32 k-points, light settings) to 52 s (18 atoms, 90 k-points) on 16 vCPUs (Intel Xeon), summing to 2.0 min.", "r²SCAN+U+rVV10 relaxation, 2 runs (9 atoms, spin-polarised): 18 s (81 k-points, 2 steps) and 19 s (4×4×4 k-mesh, 7 steps) on 16 vCPUs (Intel Xeon).", "r²SCAN+U+rVV10 relaxation (9 atoms, 3×3×3 k-mesh, spin-polarised, 4 steps): 26 s on 4 vCPUs (Intel Xeon).", "r²SCAN+U+rVV10 single point (9 atoms, 48 k-points, light settings): 25 s on 4 vCPUs (Intel Xeon).", "r²SCAN+U+rVV10 single point with band energies, 3 runs (18 atoms, spin-polarised): from 22 s (12 k-points, bands at 11 k-points) to 1.9 min (90 k-points, bands at 69 k-points) on 16 vCPUs (Intel Xeon), summing to 3.4 min.", "r²SCAN+U+rVV10+SOC single point with band energies (18 atoms, 12 k-points, bands at 11 k-points): 38 s on 16 vCPUs (Intel Xeon).", "Together these used 2.0 vCPU-hours."]}}